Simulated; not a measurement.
{"formula": "C22H24N4NiO8", "space_group": "P-1", "property": "vacancy", "of": {"defect": "H vacancy", "site": ["H", "2i", 0.3866, 0.0507, 0.9081], "charge": 0}, "method": {"name": "r²SCAN+rVV10 supercell, relaxed in a fixed cell", "program": "dft", "known_error": "In 25 pure metals the vacancy's energy was 0.3 eV from the measured one on average and up to 1.1 eV off, and five vacancies other than O's in compounds with a gap were 0.2 to 1.1 eV too low; no alloy or metallic compound was checked, and of magnetic compounds only two oxides, whose O vacancies were 0.3 and 0.9 eV too high."}, "notes": ["It is in a ferromagnetic supercell of 118 atoms that repeats every 9.3 Å.", "In the compound the chemical potential of H is at most its element's, and wherever it is lower, the vacancy costs less by as much.", "Only the neutral defect was calculated, though in a crystal with a gap a charged one may cost less.", "An element's sites are numbered in the order in which the structure lists them.", "The remaining notes are on the crystal's structure and ground state.", "Without a U, the gap in r²SCAN+rVV10 of a compound with moments on an open d shell can be several times too narrow.", "r²SCAN+rVV10 can choose the wrong magnetic order, or give one to a crystal that really has none."], "caution": "The crystal's structure or ground state is in some doubt; see the notes after the results.", "structure": {"cell": {"a": 7.281, "b": 8.832, "c": 9.171, "alpha": 78.99, "beta": 80, "gamma": 69.93}, "sites": [["N", "2i", 0.1453, 0.9513, 0.7916], ["N", "2i", 0.2946, 0.7902, 0.6168], ["H", "2i", 0.0438, 0.297, 0.7051], ["H", "2i", 0.0495, 0.5988, 0.0398], ["H", "2i", 0.1147, 0.4118, 0.44], ["H", "2i", 0.2305, 0.6936, 0.8441], ["H", "2i", 0.2154, 0.7088, 0.1018], ["H", "2i", 0.2352, 0.4378, 0.0428], ["H", "2i", 0.2717, 0.2355, 0.2478], ["H", "2i", 0.2797, 0.7284, 0.3464], ["H", "2i", 0.3692, 0.8007, 0.0687], ["H", "2i", 0.3711, 0.9352, 0.3101], ["H", "2i", 0.3866, 0.0507, 0.9081], ["H", "2i", 0.4596, 0.4744, 0.2444], ["Ni", "1a", 0, 0, 0], ["C", "2i", 0.1131, 0.218, 0.6204], ["C", "2i", 0.153, 0.2813, 0.4724], ["C", "2i", 0.1647, 0.0491, 0.6557], ["C", "2i", 0.2243, 0.8006, 0.763], ["C", "2i", 0.2441, 0.1805, 0.362], ["C", "2i", 0.2573, 0.949, 0.5436], ["C", "2i", 0.2994, 0.1621, 0.9579], ["C", "2i", 0.2994, 0.0123, 0.3956], ["C", "2i", 0.3785, 0.63, 0.4129], ["C", "2i", 0.3976, 0.6435, 0.5577], ["C", "2i", 0.481, 0.4864, 0.3551], ["O", "2i", 0.1197, 0.1815, 0.9985], ["O", "2i", 0.1618, 0.5339, 0.093], ["O", "2i", 0.2276, 0.8166, 0.1009], ["O", "2i", 0.3854, 0.2593, 0.9701]], "relaxed_in": "r²SCAN+rVV10", "starting_structure": "a measured one from the Crystallography Open Database"}, "values": {"formation_energy_with_its_atom_put_in_its_element_eV": 1.85, "the_same_with_no_atom_moved_eV": 1.95, "element_as": "H₂ molecules", "change_of_net_moment_muB": -1.0}, "ground_state": {"method": "r²SCAN+rVV10", "program": "dft", "energy_above_hull_meV_per_atom": 154, "magnetic_order": "ferromagnetic", "kind_of_order_is_decided_in_this_method": false}, "notes_on_the_results": {"notes": ["Of the sites that DFT relaxed, the cheapest is H11.", "Relaxing moves the nearest atom, C, by 0.10 Å outwards.", "The crystal's gap in r²SCAN+rVV10 is 3.23 eV, and the vacancy leaves 1.0 electrons in it, about 0.5 eV above the valence band, and 1.0 empty states in it, about 2.9 eV above the valence band.", "A learned potential (PET-OMat) finds the crystal itself ready to distort, which may be its own error, so DFT started from the undistorted crystal. Other minima weren't looked for, and one may be lower. Also relaxed: H2, 0.22 eV higher (its largest move is H's 1.07 Å and its shortest new contact is H–O at 0.98 Å); H5, 0.75 eV higher (its largest move is O's 0.32 Å); H9, 0.75 eV higher (its largest move is H's 0.41 Å); H3, 0.78 eV higher; H10, 0.78 eV higher; H8, 0.80 eV higher; H7, 0.82 eV higher; H1, 0.84 eV higher; H12, 0.84 eV higher; H4, 1.02 eV higher; H6, 1.33 eV higher.", "The remaining notes are on the crystal's structure and ground state.", "Its volume ends 5% smaller than in the measured structure from which it began. The calculation leaves out thermal and zero-point expansion.", "The magnetic order is undecided, since the lowest states are too close to rank with confidence. The spins lie 7.3 Å or more apart and hardly couple, so they would be paramagnetic at all but the lowest temperatures."]}, "run_times": {"this_property": ["The learned potential PET-OMat, relaxations of a supercell with a vacancy (117 atoms, 12 defect positions): 4.3 min on 16 vCPUs (AMD EPYC).", "r²SCAN+rVV10 relaxation in a fixed cell, 13 runs (8 k-points, spin-polarised): from 54 s (118 atoms, 6 steps) to 3.1 min (117 atoms, 23 steps) on 16 vCPUs, summing to 18 min.", "r²SCAN+rVV10 single point, 7 runs (spin-polarised): from 15 s (59 atoms, 16 k-points) to 56 s (117 atoms, 18 k-points) on 16 vCPUs (AMD EPYC), summing to 4.0 min.", "Together these used 7.0 vCPU-hours.", "Its runs, timed or not, include those on the perfect crystal, but not any shared ones behind its element's energy."]}}